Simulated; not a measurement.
{"formula": "CuMnBr5", "space_group": "C2/c", "property": "Bader charges", "method": {"name": "r²SCAN+U+rVV10 (U = 3 eV on Cu and 1.7 eV on Mn), with Bader's analysis of the density", "program": "our DFT code", "known_error": "In our tests on over 100 crystals, our DFT code's and VASP's mean charges of an element differed by 0.01 e in the median, and by about 0.3 e at most, in perchlorates, where our DFT code's match a calculation with all the electrons."}, "notes": ["Sites are numbered by element in the order of the structure's list, and are given only where an element's atoms differ by 0.05 e or more.", "A Bader charge is not an oxidation state: in a salt it's usually smaller, and in an alloy it also counts how the atoms share the space.", "Our own script averages the atoms' charges, and gives any maximum of the density on a bond between two like atoms of a non-metal or metalloid to those atoms.", "Electrons between the atoms, as in an electride, count as an atom's unless the density has a maximum there.", "The remaining notes are on the crystal's structure and ground state.", "r²SCAN+U+rVV10 can choose the wrong magnetic order, or give one to a crystal that really has none."], "caution": "The crystal's structure or ground state is in some doubt; see the notes after the results.", "values": {"mean_charges_e": {"Cu": 0.8, "Mn": 1.42, "Br": -0.44}, "charges_of_unlike_sites_e": {"Br1": -0.54, "Br2": -0.44, "Br3": -0.4}, "mean_basin_volumes_Å3": {"Cu": 13.3, "Mn": 10.8, "Br": 32.9}}, "structure": {"cell": {"a": 6.988, "b": 12.179, "c": 9.424, "beta": 110.04}, "sites": [["Cu", "4e", 0, 0.2281, 0.25], ["Mn", "4c", 0.25, 0.25, 0], ["Br", "4e", 0, 0.8389, 0.25], ["Br", "8f", 0.0376, 0.3587, 0.4461], ["Br", "8f", 0.1716, 0.0958, 0.1443]], "relaxed_in": "r²SCAN+U+rVV10 (U = 3 eV on Cu and 1.7 eV on Mn)", "starting_structure": "a calculated one from the Alexandria database"}, "ground_state": {"method": "r²SCAN+U+rVV10", "program": "our DFT code", "energy_above_hull_meV_per_atom": 90, "magnetic_order": "ferrimagnetic"}, "notes_on_the_results": {"notes": ["The remaining notes are on the crystal's structure and ground state.", "The crystal comes out as a metal with its U, which suits insulators: a U favours moments, and an order of charges or orbitals that would open a gap can be missed."]}, "run_times": {"this_property": ["Our DFT code, r²SCAN+U+rVV10 single point with Bader charges (14 atoms, 240 k-points, spin-polarised): 2.0 min on 16 vCPUs (Intel Xeon)."]}}